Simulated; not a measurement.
{"material": "amorphous Co₉₁Ta₅Zr₄", "nominal_atomic_percent": {"Co": 91, "Ta": 5, "Zr": 4}, "how_its_cells_were_made": "The learned potential PET-OMat-S 1.0 cooled 4 melts of about 100 atoms (starting temperature 1700 to 1800 K) at 13 to 39 K/ps, with its pressure corrected to DFT's, to 45% of their starting temperature, and then to 300 K in a few ps. VASP, in r²SCAN at one k-point, with collinear spin from a ferromagnetic start, then relaxed each glass's atoms and volume at 0 K. So fast a quench leaves more disorder than a real glass has, and the composition may really crystallise or unmix.", "cell": "Number 3 of 4. One cell's values scatter about the glass's.", "atoms_in_the_cell": {"Co": 91, "Ta": 5, "Zr": 4}, "structure": {"method": "A learned potential's quench, relaxed in r²SCAN by VASP.", "cubic_cell_side_angstrom": 10.534, "positions_angstrom": {"Co": [[2.53, 0.96, 7.07], [10.24, 8.61, 8.21], [9.64, 8.37, 1.2], [9.28, 8.16, 6.15], [5.25, 6.43, 0.35], [4.27, 7.57, 2.67], [2.72, 2.7, 8.82], [5.87, 8.11, 8.32], [10.24, 4.41, 2.75], [4.16, 6.15, 4.73], [2.12, 5.51, 5.74], [8.82, 3.39, 0.53], [5.77, 6.58, 6.53], [9.24, 5.92, 1.14], [3.44, 7.39, 6.74], [10.51, 7.06, 2.85], [6.24, 9.12, 3.25], [6.86, 8.71, 5.91], [7.84, 3.35, 2.74], [6.33, 5.69, 8.98], [2.36, 4.83, 8.04], [1.76, 2.78, 3.69], [1.71, 8.64, 2.23], [3.28, 9.97, 0.78], [5.26, 0.26, 1.92], [0.28, 8.8, 4.48], [3.61, 9.78, 3.41], [4.1, 6.36, 8.71], [7.25, 2.29, 4.92], [2.93, 1.19, 2.28], [6.71, 3.13, 9.56], [2.55, 3.15, 6.23], [1.77, 6.9, 8.89], [8.43, 8.13, 3.8], [5.8, 0.32, 4.75], [7.97, 6.98, 7.73], [3.32, 1.25, 4.73], [4.93, 5.31, 2.57], [6.27, 6.93, 4.15], [1.0, 0.28, 8.88], [0.48, 3.94, 5.15], [10.34, 6.21, 4.86], [6.81, 1.97, 1.06], [8.75, 4.2, 4.81], [7.61, 9.8, 1.3], [4.39, 1.88, 0.23], [3.14, 5.19, 0.15], [9.47, 9.9, 10.03], [4.87, 2.04, 8.06], [10.37, 1.79, 10.03], [2.47, 9.62, 5.48], [7.13, 5.0, 0.94], [2.08, 1.69, 0.17], [6.96, 7.25, 1.92], [9.48, 0.75, 7.82], [4.36, 4.71, 6.69], [5.02, 2.4, 5.82], [8.14, 1.22, 9.71], [7.44, 0.84, 3.08], [9.22, 2.51, 6.31], [8.5, 5.17, 9.46], [4.65, 8.49, 5.01], [2.18, 9.11, 7.85], [3.15, 7.47, 0.6], [6.17, 4.55, 4.56], [0.74, 1.55, 5.58], [3.04, 3.44, 1.74], [1.31, 8.84, 10.24], [1.15, 0.34, 3.6], [10.02, 6.96, 9.66], [0.56, 2.41, 1.8], [4.59, 4.1, 9.06], [5.17, 3.95, 0.75], [9.6, 10.02, 2.9], [7.88, 9.52, 7.92], [2.32, 7.6, 4.29], [7.0, 1.2, 7.22], [1.09, 7.57, 6.42], [3.88, 8.63, 9.28], [0.67, 2.72, 7.71], [0.75, 0.03, 1.19], [8.16, 5.74, 3.19], [9.0, 3.07, 8.59], [0.43, 10.06, 6.5], [3.66, 3.94, 4.32], [5.38, 8.68, 0.84], [9.65, 2.04, 3.79], [9.09, 1.22, 1.44], [1.02, 6.68, 0.84], [3.34, 0.35, 9.15], [7.99, 6.3, 5.51]], "Ta": [[7.66, 7.77, 10.11], [5.24, 2.52, 3.07], [8.65, 0.04, 5.28], [4.7, 10.11, 6.94], [2.16, 5.51, 2.83]], "Zr": [[7.01, 4.04, 7.05], [10.17, 5.36, 7.34], [0.7, 4.31, 10.3], [5.97, 0.02, 9.69]]}}, "density": {"method": "The volume that VASP's r²SCAN gave after the learned potential's quench.", "known_error": "Against 31 measured amorphous metals it was 3% high on average, and its root-mean-square error in a change was 9%.", "g_per_cm3": 9.42}}